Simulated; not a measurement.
{"fragment": "CH3CHO", "formula": "C2H4O", "face": "CoSi₂(110)", "about": "Part of a network of reactions for the thermal atomic layer deposition of CoSi2 on itself. The slab was cut from the crystal at rev-vdW-DF2's lattice (a = 5.349 Å), and is 7.6 Å thick, with its lowest 60% of atoms held and Co and Si outermost. In rev-vdW-DF2 its surface energy is 16% above that of the lowest face that was tried, (111), at chemical potentials midway between those of the film's equilibria with its two neighbouring solids. In rev-vdW-DF2's tests of this slab with Cl, CO and an adatom, a finer k-mesh than the energies' moved an energy of adsorption by up to 0.03 eV (1.8%), a wider cell (where the site was the same) by 0.02 eV (1.3%), and more held layers by 0.03 eV (1.8%), where the percentages are of those energies' mean size.", "method": "Plane-wave PAW DFT. rev-vdW-DF2 made the structures and vibrations, from starts that learned potentials proposed, and r²SCAN+rVV10, optB88-vdW and RPBE are single points on those structures. optB88-vdW is close kin to rev-vdW-DF2, so their agreement shows little, and RPBE has no dispersion, so it binds large fragments too weakly. A star marks what is adsorbed. Each fragment is alone in its cell on a clean face, where a film that grows is crowded and rough. Energies are electronic, with no zero-point energy unless they say so. The slab is Co30Si60, with its lowest 54 atoms held, in a cell of 1.21 nm² by 25 Å, with a dipole correction. Its k-mesh is 2×2 shifted for structures and 3×3 shifted for energies, which are extrapolated from a Gaussian smearing of 0.2 eV. Each energy had a search for lower electronic states. rev-vdW-DF2's also tested for a magnet, and the other methods have spin only where it found one. Free molecules and solids were relaxed in rev-vdW-DF2 too, in cells and meshes of their own, and each method has one cutoff for them and the slab. Atoms count as bonded within 1.22 times the sum of their covalent radii plus 0.1 Å, and hollows of different stacking aren't told apart. Wavenumbers are with the slab held still, so by the reduced mass the stretch of a bond to one of its atoms is too low, by up to about half where that atom is much the lighter.", "search": "The learned potential PET-MAD relaxed 112 starts, which were made by docking it at random sites. It then tried 64 changes to the lowest. Another learned potential relaxed 144 more starts. DFT relaxed 4 of the proposed structures.", "known_errors": ["Against 9 binding energies of H, O and small molecules on Ru, Rh and Ir, derived from measurements, the mean absolute error was 0.33 eV (29% of the mean size) in rev-vdW-DF2, 0.49 (43%) in r²SCAN+rVV10, 0.33 (29%) in optB88-vdW and 0.29 (25%) in RPBE. In rev-vdW-DF2, all of them were too strong. RPBE's error is mostly that of NH₃ and two alkanes, which it binds too weakly or not at all. In rev-vdW-DF2, 7 differences between them of over 0.2 eV (0.61 on average) were 25% off, and 100% had the right sign. So rev-vdW-DF2 missed our pass mark (0.2 eV and 25%, with differences under 50% off and 85% right in sign). Trends between faces are barely tested. No measured case had a halogen, a precursor or a large ligand, or was on Mo or a compound.", "A random 75 early fragments were searched again, about three times as hard and from another seed. In rev-vdW-DF2 that found a state over 0.1 eV lower (3% of a mean formation energy) in 6 of them, by at most 0.8 eV. The larger ones among them had had about 50 to 65 starts on PET-MAD, where later ones have 112."], "adsorption_energy_eV": {"reaction": "CH3CHO(g) → CH3CHO*", "rev-vdW-DF2": -1.73, "r²SCAN+rVV10": -1.94, "optB88-vdW": -1.84, "RPBE": -0.93, "range": "1.01 eV, 63% of their mean size (0.21 eV without RPBE)", "signs": "agree"}, "formation_energy_eV": {"reaction": "2 CH4(g) + H2O(g) → CH3CHO* + 3 H2(g)", "rev-vdW-DF2": 0.82, "r²SCAN+rVV10": 0.93, "optB88-vdW": 0.65, "RPBE": 1.78, "range": "1.13 eV, 108% of their mean size (0.28 eV without RPBE)", "signs": "agree"}, "desorption": {"about": "Whole, by detailed balance with an ideal gas, assuming that every collision sticks with no barrier, on 15 sites a nm². It may react sooner. The adsorbate's atoms vibrate harmonically on a rigid slab, with imaginary modes and those under 50 cm⁻¹ raised to that, which understates the entropy of what is loosely bound.", "°C": [200, 300, 400], "rev-vdW-DF2_zero_point_change_on_adsorbing_eV": 0.08, "free_energy_of_adsorption_at_10_Pa_eV": {"rev-vdW-DF2": [-0.35, -0.07, 0.2], "r²SCAN+rVV10": [-0.56, -0.28, -0.01], "optB88-vdW": [-0.45, -0.18, 0.09], "RPBE": [0.46, 0.73, 1.01]}, "log10_rate_constant_per_s": {"rev-vdW-DF2": [0.4, 3.4, 5.5], "r²SCAN+rVV10": [-1.8, 1.6, 3.9], "optB88-vdW": [-0.7, 2.5, 4.7], "RPBE": [9.0, 10.5, 11.5], "range": [10.8, 8.9, 7.6], "range_without_RPBE": [2.2, 1.8, 1.6]}}, "in_rev-vdW-DF2": {"bonded": "C to 1 Si; O to 1 Si", "bonds_to_the_slab_Å": {"C5–Si(s)": [1.96], "O7–Si(s)": [1.67]}, "own_bonds_Å": {"C1–H2": 1.1, "C1–H3": 1.1, "C1–H4": 1.1, "C1–C5": 1.52, "C5–H6": 1.11, "C5–O7": 1.44}, "bader_charge_e": -1.36, "bader_charges_e": {"C1": 0.03, "H2": 0.02, "H3": 0.0, "H4": 0.01, "C5": -0.12, "H6": 0.02, "O7": -1.3}, "work_function_eV": {"clean": 5.09, "with_it": 4.93}, "largest_move_of_a_slab_atom_Å": 0.32, "wavenumbers_cm-1": "63 100 190 242 278 375 490 619 869 937 1011 1077 1174 1279 1349 1420 1434 2885 2927 2996 3006", "poses_and_their_eV_above_it_on_the_structures_mesh": [["C to 1 Si; O to 1 Si", 0.0], ["C to 1 Co and 1 Si; O to 2 Si", 0.5], ["C to 1 Co and 1 Si; O to 1 Si", 0.57], ["C to 1 Si; O to 1 Co and 1 Si", 0.6]], "structure_Å": "C1 0.00 0.00 2.79; H2 -0.50 -0.32 3.71; H3 -0.45 0.95 2.46; H4 1.06 0.18 3.01; C5 -0.14 -1.07 1.73; H6 0.33 -2.01 2.07; O7 -1.54 -1.35 1.51; Si(s) 0.66 -0.62 0.00; Si(s) -2.15 -1.55 -0.04"}, "run_times": ["a search for a fragment's poses with the learned potential PET-MAD (97 atoms): 815 s on 16 vCPUs (Intel Xeon).", "relaxations with a learned potential, and not DFT (97 atoms): 22 s on one shared H100.", "rev-vdW-DF2 relaxation of a slab, 5 runs (90 to 97 atoms): 25 to 267 s each on 16 vCPUs (AMD EPYC, Intel Xeon).", "rev-vdW-DF2 single point on a slab, with a search for lower electronic states, 3 runs (90 to 97 atoms): 59 to 478 s each on 16 vCPUs (AMD EPYC, Intel Xeon).", "r²SCAN+rVV10 single point on a slab, with a search for lower electronic states, 2 runs (90 to 97 atoms): 132 to 781 s each on 16 vCPUs (AMD EPYC, Intel Xeon).", "optB88-vdW single point on a slab, with a search for lower electronic states, 2 runs (90 to 97 atoms): 59 to 154 s each on 16 vCPUs (AMD EPYC, Intel Xeon).", "RPBE single point on a slab, with a search for lower electronic states, 2 runs (90 to 97 atoms): 38 to 136 s each on 16 vCPUs (AMD EPYC, Intel Xeon).", "rev-vdW-DF2 force constants of an adsorbate by finite differences in the DFT code, 2 runs (97 atoms): 369 to 466 s each on 16 vCPUs (AMD EPYC)."]}